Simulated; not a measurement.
{"formula": "Na3Cr2ZrTe6", "space_group": "C2/m", "property": "magnetic ground state among collinear orders", "method": {"name": "r²SCAN+rVV10", "program": "dft", "known_error": "On metals of V to Ni other than oxides and halides in our tests, it told rightly whether a magnet has a net moment or is an antiferromagnet in 82 of 96, made strong magnets' net moments 14% too large on average, and gave moments to 13 of 22 that have no magnetic order. Its competing phases and elements may have used any of our builds. Put on one zero, their energies agreed within 0.13 meV per atom in nine of ten, but about one magnetic run in fifty ended in another state."}, "notes": ["The moments are spins alone, and a site's is that within a sphere whose radius is about 0.4 of its atom's shortest bond.", "A label such as Te1 counts that element's sites, in the structure's order.", "The values with spin–orbit coupling rest on a further run, with no atom moved and the spins started along c. All the others leave it out.", "The polarisation is averaged over about 0.1 eV.", "r²SCAN+rVV10 can give a metal moments that are too large, or that the real one lacks, and can choose the wrong order.", "r²SCAN puts the magnetic metals Cr, Fe and Co too low in energy beside many of their compounds, so this crystal's energy above the hull may be too high."], "caution": "Some of these results are doubtful; see the notes after them.", "structure": {"cell": {"a": 7.146, "b": 12.367, "c": 7.753, "beta": 108.02}, "sites": [["Na", "2a", 0, 0, 0], ["Na", "4g", 0, 0.3368, 0], ["Cr", "4h", 0, 0.1671, 0.5], ["Zr", "2d", 0, 0.5, 0.5], ["Te", "4i", 0.2276, 0, 0.7132], ["Te", "8j", 0.2427, 0.3284, 0.7139]], "relaxed_in": "r²SCAN+rVV10", "starting_structure": "a calculated one from the Alexandria database"}, "values": {"magnetic_order": "ferromagnetic", "kind_of_order_is_decided_in_this_method": true, "net_moment_μB_per_formula_unit": 7.0, "magnetisation_T": 0.25, "site_moments_μB": {"Cr": 3.49, "Zr": 0.16, "Te1": -0.09, "Te2": -0.09}, "spin_polarisation_at_fermi_level_percent": 100, "whole_band_gap_of_the_insulating_spin_eV": 1.0, "with_spin_orbit": {"sizes_of_spin_moments_μB": {"Cr": 3.5, "Zr": 0.16}, "net_spin_moment_μB_per_formula_unit": 7.02}, "without_it_on_the_same_k_points": {"sizes_of_spin_moments_μB": {"Cr": 3.49, "Zr": 0.16}, "net_spin_moment_μB_per_formula_unit": 7.0}, "list_of_orders": [{"order": "parallel spins", "energy_meV_per_magnetic_atom": 0}, {"order": "spins opposed in none of the Cr–Cr pairs at 4.12 Å and half at 7.74 Å", "energy_meV_per_magnetic_atom": 5.6}, {"order": "spins opposed in none of the Cr–Cr pairs at 4.12 Å and all at 7.74 Å", "energy_meV_per_magnetic_atom": 11.1}, {"order": "spins opposed in 2/3 of the Cr–Cr pairs at 4.12 Å and all at 7.74 Å", "energy_meV_per_magnetic_atom": 33}, {"order": "spins opposed in all of the Cr–Cr pairs at 4.12 Å and none at 7.74 Å", "energy_meV_per_magnetic_atom": 96}]}, "ground_state": {"method": "r²SCAN+rVV10", "program": "dft", "energy_above_hull_meV_per_atom": 36}, "notes_on_the_results": {"notes": ["By their coarse meshes of k-points, the list's energies can be several meV off.", "This is the lowest state found from 11 collinear starts. The list's distances and energies, per Cr, are from rougher runs with fewer k-points, on the structure relaxed from parallel spins. With the full k-points, and relaxed only where that promised a gain, the best other state of short period (spins opposed in none of the pairs at 4.12 Å and all at 7.74 Å) lies 12.5 meV per Cr higher. An order that turns over less often, as with two layers up and two down, or unevenly, as with one spin in four, lies closer to parallel spins, at +6.3 meV per Cr with the full k-points, but isn't counted as the best other state. The list leaves out further states, from +33 up.", "The ground state's Fermi level lies about 0.2 eV above a gap of about 0.4 eV, with 1 electron between them for every 12 atoms. It is a half-metal, with its gap in the minority spin."]}}